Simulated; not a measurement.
{"material": "amorphous Sr₀.₇Tb₀.₃O₁.₁₅ on 4H-SiC", "family": "amorphous insulators on GaN and silicon carbide", "design": {"channel": "4H-SiC", "host": "Sr", "guest": "Tb", "share": 0.3, "nitrogen": 0}, "what": "one periodic stack of amorphous Sr₀.₇Tb₀.₃O₁.₁₅ and 4H-SiC(0001), with two interfaces", "formula": "Sr28Tb12C120H24O58Si120", "method": "Quenched from the melt with the learned potential PET-MAD, and partly relaxed in r²SCAN (our DFT code) with the channel's inner planes held. The barriers use this stack's line-up, HSE06 edges for the channel, and dielectric-dependent PBE0 edges for the vibrating glass. The channel is two mirrored halves, whose backs are capped with hydrogen and face each other across a gap.", "check_against_measurements": {"summary": "Barriers for holes were compared with 18 photoemission values from three groups, mostly of simple oxides on GaN. A change of insulator within one group's values was 0.63 eV off, against 1.03 eV for predicting no change, but among the metal oxides alone it was hardly better than predicting no change. Barriers for electrons failed the same check (1.6 eV off, no better than no change), and oxynitrides, the interface's own dipole and the other properties are unchecked.", "properties": {"barrier for holes": {"bar": "missed, with an error in a change of 0.63 eV, where 0.5 was allowed and predicting no change gives 1.03", "least_change_taken_as_resolved": "0.65 eV"}}, "failed": {"barrier for electrons": "an error in a change of 1.63 eV, against a bar of 0.50 and 1.60 for predicting no change"}}, "known_limit": "Against 12 measured cases on GaN and SiC, ten of this method's conduction edges were within about 0.8 eV, as often high as low. MgO's was about 3 eV too low, and that of an oxide of Al and Ti 1.5 eV too high. So a change in the barrier for electrons between insulators was no better than predicting none. Where our DFT code holds a lanthanide's 4f shell in the core, it uses pslibrary's PAW files with an added f projector. That projector was set by agreement with VASP, so a repeat in VASP isn't wholly independent.", "caveats": ["The learned potential treated Tb as Y. DFT has Tb with its 4f shell in the core, so the edges leave out any 4f levels.", "By our own rule, a cell is partly crystallised if its cations' strongest Bragg peak is over half a perfect crystal's. Glassy ones have 0.15 to 0.4 of it, and some lie between.", "The hybrid's gaps of these glasses can miss those of real films by about 2 eV either way. Silica's is 9.9 eV against a measured 8.9 (Afanas'ev and Stesmans, 2000), and MgO's barriers on GaN are 2.3 eV for holes and 0.1 for electrons, against a measured 1.2 and 2.8 (Supardan and colleagues, 2019)."], "quench_ps": 13.8, "partly_crystallised": false, "strongest_bragg_peak_of_the_cations": 0.27, "barriers_ev": {"electrons": -0.163, "holes": 1.683}, "r2scan_gap_at_one_k_point_ev": 1.081, "largest_force_left_ev_angstrom": 0.066, "structure_from_learned_potential": {"lattice_angstrom": [[9.228, 5.328, 0.0], [-9.228, 5.328, 0.0], [0.0, 0.0, 48.467]], "sites_fractional": [["Si", 0.9979, 0.4965, 0.5671], ["Si", 0.1658, 0.8363, 0.5664], ["Si", 0.0053, 0.0083, 0.5661], ["Si", 0.1693, 0.3369, 0.566], ["Si", 0.3349, 0.6687, 0.5671], ["Si", 0.3349, 0.1655, 0.5661], ["Si", 0.5043, 0.5012, 0.5671], ["Si", 0.6743, 0.8399, 0.5673], ["Si", 0.498, 0.0004, 0.5667], ["Si", 0.6653, 0.3315, 0.5581], ["Si", 0.8363, 0.6718, 0.567], ["Si", 0.8345, 0.1691, 0.5652], ["C", 0.1648, 0.6658, 0.5538], ["C", 0.3334, 0.9998, 0.5523], ["C", 0.1716, 0.1712, 0.5525], ["C", 0.338, 0.5029, 0.5533], ["C", 0.5033, 0.8357, 0.5537], ["C", 0.4993, 0.3343, 0.5519], ["C", 0.669, 0.6691, 0.5536], ["C", 0.8364, 0.0038, 0.5524], ["C", 0.6657, 0.1647, 0.5515], ["C", 0.8342, 0.5023, 0.5529], ["C", 0.0, 0.8363, 0.5528], ["C", 0.0013, 0.3352, 0.5524], ["Si", 0.1665, 0.6663, 0.5144], ["Si", 0.3327, 0.9993, 0.5138], ["Si", 0.1672, 0.1671, 0.5138], ["Si", 0.3344, 0.5009, 0.5142], ["Si", 0.5004, 0.8334, 0.5144], ["Si", 0.4988, 0.3335, 0.5128], ["Si", 0.6669, 0.6677, 0.5143], ["Si", 0.8339, 0.0004, 0.5138], ["Si", 0.6661, 0.1653, 0.5127], ["Si", 0.8344, 0.5013, 0.5132], ["Si", 0.9998, 0.8341, 0.514], ["Si", 0.0008, 0.3339, 0.5137], ["C", 0.1667, 0.5, 0.5006], ["C", 0.3333, 0.8333, 0.5006], ["C", 0.1667, 1.0, 0.5006], ["C", 0.3333, 0.3333, 0.5006], ["C", 0.5, 0.6667, 0.5006], ["C", 0.5, 0.1667, 0.5006], ["C", 0.6667, 0.5, 0.5006], ["C", 0.8333, 0.8333, 0.5006], ["C", 0.6667, 1.0, 0.5006], ["C", 0.8333, 0.3333, 0.5006], ["C", 0.0, 0.6667, 0.5006], ["C", 0.0, 0.1667, 0.5006], ["Si", 0.1667, 0.5, 0.4615], ["Si", 0.3333, 0.8333, 0.4615], ["Si", 0.1667, 1.0, 0.4615], ["Si", 0.3333, 0.3333, 0.4615], ["Si", 0.5, 0.6667, 0.4615], ["Si", 0.5, 0.1667, 0.4615], ["Si", 0.6667, 0.5, 0.4615], ["Si", 0.8333, 0.8333, 0.4615], ["Si", 0.6667, 1.0, 0.4615], ["Si", 0.8333, 0.3333, 0.4615], ["Si", 0.0, 0.6667, 0.4615], ["Si", 0.0, 0.1667, 0.4615], ["C", 0.1667, 0.6667, 0.4485], ["C", 0.3333, 0.0, 0.4485], ["C", 0.1667, 0.1667, 0.4485], ["C", 0.3333, 0.5, 0.4485], ["C", 0.5, 0.8333, 0.4485], ["C", 0.5, 0.3333, 0.4485], ["C", 0.6667, 0.6667, 0.4485], ["C", 0.8333, 0.0, 0.4485], ["C", 0.6667, 0.1667, 0.4485], ["C", 0.8333, 0.5, 0.4485], ["C", 0.0, 0.8333, 0.4485], ["C", 0.0, 0.3333, 0.4485], ["Si", 0.1667, 0.6667, 0.4096], ["Si", 0.3333, 0.0, 0.4096], ["Si", 0.1667, 0.1667, 0.4096], ["Si", 0.3333, 0.5, 0.4096], ["Si", 0.5, 0.8333, 0.4096], ["Si", 0.5, 0.3333, 0.4096], ["Si", 0.6667, 0.6667, 0.4096], ["Si", 0.8333, 0.0, 0.4096], ["Si", 0.6667, 0.1667, 0.4096], ["Si", 0.8333, 0.5, 0.4096], ["Si", 0.0, 0.8333, 0.4096], ["Si", 0.0, 0.3333, 0.4096], ["C", 1.0, 0.5, 0.3967], ["C", 0.1667, 0.8333, 0.3967], ["C", 0.0, 0.0, 0.3967], ["C", 0.1667, 0.3333, 0.3967], ["C", 0.3333, 0.6667, 0.3967], ["C", 0.3333, 0.1667, 0.3967], ["C", 0.5, 0.5, 0.3967], ["C", 0.6667, 0.8333, 0.3967], ["C", 0.5, 1.0, 0.3967], ["C", 0.6667, 0.3333, 0.3967], ["C", 0.8333, 0.6667, 0.3967], ["C", 0.8333, 0.1667, 0.3967], ["Si", 1.0, 0.5, 0.3576], ["Si", 0.1667, 0.8333, 0.3576], ["Si", 0.0, 0.0, 0.3576], ["Si", 0.1667, 0.3333, 0.3576], ["Si", 0.3333, 0.6667, 0.3576], ["Si", 0.3333, 0.1667, 0.3576], ["Si", 0.5, 0.5, 0.3576], ["Si", 0.6667, 0.8333, 0.3576], ["Si", 0.5, 1.0, 0.3576], ["Si", 0.6667, 0.3333, 0.3576], ["Si", 0.8333, 0.6667, 0.3576], ["Si", 0.8333, 0.1667, 0.3576], ["C", 0.1667, 0.6667, 0.3446], ["C", 0.3333, 0.0, 0.3446], ["C", 0.1667, 0.1667, 0.3446], ["C", 0.3333, 0.5, 0.3446], ["C", 0.5, 0.8333, 0.3446], ["C", 0.5, 0.3333, 0.3446], ["C", 0.6667, 0.6667, 0.3446], ["C", 0.8333, 0.0, 0.3446], ["C", 0.6667, 0.1667, 0.3446], ["C", 0.8333, 0.5, 0.3446], ["C", 0.0, 0.8333, 0.3446], ["C", 0.0, 0.3333, 0.3446], ["H", 0.1667, 0.6667, 0.3225], ["H", 0.3333, 0.0, 0.3225], ["H", 0.1667, 0.1667, 0.3225], ["H", 0.3333, 0.5, 0.3225], ["H", 0.5, 0.8333, 0.3225], ["H", 0.5, 0.3333, 0.3225], ["H", 0.6667, 0.6667, 0.3225], ["H", 0.8333, 0.0, 0.3225], ["H", 0.6667, 0.1667, 0.3225], ["H", 0.8333, 0.5, 0.3225], ["H", 0.0, 0.8333, 0.3225], ["H", 0.0, 0.3333, 0.3225], ["Si", 0.0052, 0.4987, 0.9987], ["Si", 0.1598, 0.8293, 0.9984], ["Si", 0.9985, 0.0024, 0.0084], ["Si", 0.1669, 0.3334, 0.9983], ["Si", 0.3359, 0.6707, 0.9983], ["Si", 0.3297, 0.1601, 0.9967], ["Si", 0.5006, 0.502, 0.9976], ["Si", 0.6696, 0.8369, 0.0005], ["Si", 0.4984, 0.9999, 0.9995], ["Si", 0.6647, 0.3332, 0.9966], ["Si", 0.8291, 0.665, 0.008], ["Si", 0.8392, 0.1689, 0.9979], ["C", 0.1671, 0.6676, 0.0123], ["C", 0.3281, 0.9962, 0.0123], ["C", 0.168, 0.1673, 0.0127], ["C", 0.3337, 0.5011, 0.0117], ["C", 0.5014, 0.8342, 0.0129], ["C", 0.4976, 0.3316, 0.0109], ["C", 0.6642, 0.6666, 0.0138], ["C", 0.8332, 0.0027, 0.0143], ["C", 0.6696, 0.1692, 0.0115], ["C", 0.8346, 0.4997, 0.0118], ["C", 0.9973, 0.8334, 0.0139], ["C", 0.0018, 0.3331, 0.0128], ["Si", 0.168, 0.667, 0.0513], ["Si", 0.333, 0.9995, 0.0511], ["Si", 0.1682, 0.1682, 0.0523], ["Si", 0.333, 0.5002, 0.0509], ["Si", 0.4994, 0.8332, 0.0516], ["Si", 0.4991, 0.3321, 0.0505], ["Si", 0.6648, 0.6659, 0.0528], ["Si", 0.8326, 0.0013, 0.0531], ["Si", 0.6671, 0.1675, 0.0508], ["Si", 0.8331, 0.4984, 0.0521], ["Si", 0.0005, 0.8334, 0.0536], ["Si", 0.0007, 0.3338, 0.0514], ["C", 0.1667, 0.5, 0.0648], ["C", 0.3333, 0.8333, 0.0648], ["C", 0.1667, 1.0, 0.0648], ["C", 0.3333, 0.3333, 0.0648], ["C", 0.5, 0.6667, 0.0648], ["C", 0.5, 0.1667, 0.0648], ["C", 0.6667, 0.5, 0.0648], ["C", 0.8333, 0.8333, 0.0648], ["C", 0.6667, 1.0, 0.0648], ["C", 0.8333, 0.3333, 0.0648], ["C", 0.0, 0.6667, 0.0648], ["C", 0.0, 0.1667, 0.0648], ["Si", 0.1667, 0.5, 0.1039], ["Si", 0.3333, 0.8333, 0.1039], ["Si", 0.1667, 1.0, 0.1039], ["Si", 0.3333, 0.3333, 0.1039], ["Si", 0.5, 0.6667, 0.1039], ["Si", 0.5, 0.1667, 0.1039], ["Si", 0.6667, 0.5, 0.1039], ["Si", 0.8333, 0.8333, 0.1039], ["Si", 0.6667, 1.0, 0.1039], ["Si", 0.8333, 0.3333, 0.1039], ["Si", 0.0, 0.6667, 0.1039], ["Si", 0.0, 0.1667, 0.1039], ["C", 0.1667, 0.6667, 0.1169], ["C", 0.3333, 0.0, 0.1169], ["C", 0.1667, 0.1667, 0.1169], ["C", 0.3333, 0.5, 0.1169], ["C", 0.5, 0.8333, 0.1169], ["C", 0.5, 0.3333, 0.1169], ["C", 0.6667, 0.6667, 0.1169], ["C", 0.8333, 0.0, 0.1169], ["C", 0.6667, 0.1667, 0.1169], ["C", 0.8333, 0.5, 0.1169], ["C", 0.0, 0.8333, 0.1169], ["C", 0.0, 0.3333, 0.1169], ["Si", 0.1667, 0.6667, 0.1559], ["Si", 0.3333, 0.0, 0.1559], ["Si", 0.1667, 0.1667, 0.1559], ["Si", 0.3333, 0.5, 0.1559], ["Si", 0.5, 0.8333, 0.1559], ["Si", 0.5, 0.3333, 0.1559], ["Si", 0.6667, 0.6667, 0.1559], ["Si", 0.8333, 0.0, 0.1559], ["Si", 0.6667, 0.1667, 0.1559], ["Si", 0.8333, 0.5, 0.1559], ["Si", 0.0, 0.8333, 0.1559], ["Si", 0.0, 0.3333, 0.1559], ["C", 1.0, 0.5, 0.1687], ["C", 0.1667, 0.8333, 0.1687], ["C", 0.0, 0.0, 0.1687], ["C", 0.1667, 0.3333, 0.1687], ["C", 0.3333, 0.6667, 0.1687], ["C", 0.3333, 0.1667, 0.1687], ["C", 0.5, 0.5, 0.1687], ["C", 0.6667, 0.8333, 0.1687], ["C", 0.5, 1.0, 0.1687], ["C", 0.6667, 0.3333, 0.1687], ["C", 0.8333, 0.6667, 0.1687], ["C", 0.8333, 0.1667, 0.1687], ["Si", 1.0, 0.5, 0.2078], ["Si", 0.1667, 0.8333, 0.2078], ["Si", 0.0, 0.0, 0.2078], ["Si", 0.1667, 0.3333, 0.2078], ["Si", 0.3333, 0.6667, 0.2078], ["Si", 0.3333, 0.1667, 0.2078], ["Si", 0.5, 0.5, 0.2078], ["Si", 0.6667, 0.8333, 0.2078], ["Si", 0.5, 1.0, 0.2078], ["Si", 0.6667, 0.3333, 0.2078], ["Si", 0.8333, 0.6667, 0.2078], ["Si", 0.8333, 0.1667, 0.2078], ["C", 0.1667, 0.6667, 0.2208], ["C", 0.3333, 0.0, 0.2208], ["C", 0.1667, 0.1667, 0.2208], ["C", 0.3333, 0.5, 0.2208], ["C", 0.5, 0.8333, 0.2208], ["C", 0.5, 0.3333, 0.2208], ["C", 0.6667, 0.6667, 0.2208], ["C", 0.8333, 0.0, 0.2208], ["C", 0.6667, 0.1667, 0.2208], ["C", 0.8333, 0.5, 0.2208], ["C", 0.0, 0.8333, 0.2208], ["C", 0.0, 0.3333, 0.2208], ["H", 0.1667, 0.6667, 0.2429], ["H", 0.3333, 0.0, 0.2429], ["H", 0.1667, 0.1667, 0.2429], ["H", 0.3333, 0.5, 0.2429], ["H", 0.5, 0.8333, 0.2429], ["H", 0.5, 0.3333, 0.2429], ["H", 0.6667, 0.6667, 0.2429], ["H", 0.8333, 0.0, 0.2429], ["H", 0.6667, 0.1667, 0.2429], ["H", 0.8333, 0.5, 0.2429], ["H", 0.0, 0.8333, 0.2429], ["H", 0.0, 0.3333, 0.2429], ["Sr", 0.2232, 0.0601, 0.8688], ["O", 0.1157, 0.8133, 0.9663], ["Sr", 0.895, 0.5996, 0.9385], ["O", 0.5717, 0.6441, 0.8505], ["O", 0.9737, 0.4815, 0.6008], ["O", 0.5208, 0.2712, 0.826], ["Sr", 0.532, 0.4782, 0.6872], ["O", 0.8638, 0.5697, 0.8446], ["O", 0.8649, 0.2815, 0.7956], ["O", 0.5424, 0.586, 0.7314], ["O", 0.454, 0.8617, 0.6632], ["O", 0.3338, 0.6701, 0.6004], ["O", 0.1821, 0.9933, 0.7774], ["O", 0.7879, 0.8295, 0.914], ["O", 0.5185, 0.932, 0.7923], ["Sr", 0.3184, 0.3171, 0.6299], ["Tb", 0.3178, 0.5291, 0.7524], ["O", 0.7038, 0.1372, 0.849], ["O", 0.8461, 0.9529, 0.7764], ["O", 0.3528, 0.1737, 0.5991], ["Sr", 0.1323, 0.0729, 0.6879], ["O", 0.3084, 0.1459, 0.964], ["O", 0.3492, 0.5139, 0.6651], ["O", 0.8553, 0.1565, 0.9652], ["O", 0.7589, 0.2631, 0.6573], ["Tb", 0.9596, 0.855, 0.7637], ["O", 0.2328, 0.6306, 0.782], ["Sr", 0.306, 0.8823, 0.9333], ["O", 0.3094, 0.834, 0.8552], ["O", 0.9276, 0.0531, 0.659], ["Sr", 0.3162, 0.8753, 0.764], ["O", 0.3789, 0.7427, 0.7296], ["Tb", 0.3118, 0.6693, 0.6878], ["O", 0.4296, 0.4443, 0.7822], ["O", 0.6953, 0.8473, 0.9683], ["O", 0.7069, 0.5114, 0.9027], ["Sr", 0.313, 0.433, 0.8687], ["Tb", 0.7864, 0.709, 0.879], ["Tb", 0.9137, 0.8596, 0.6298], ["O", 0.8255, 0.6148, 0.7746], ["O", 0.5026, 0.0128, 0.5998], ["Tb", 0.6312, 0.1611, 0.804], ["O", 0.013, 0.0226, 0.5992], ["O", 0.1328, 0.4961, 0.8451], ["O", 0.6938, 0.85, 0.6009], ["O", 0.9543, 0.8836, 0.719], ["O", 0.5218, 0.5287, 0.965], ["O", 0.7168, 0.4235, 0.7117], ["Sr", 0.6511, 0.5478, 0.8161], ["O", 0.0834, 0.8713, 0.6575], ["O", 0.8215, 0.1756, 0.598], ["Sr", 0.99, 0.5358, 0.8023], ["O", 0.1655, 0.3221, 0.9651], ["Tb", 0.6317, 0.4537, 0.7514], ["Sr", 0.1477, 0.6651, 0.6284], ["O", 0.3893, 0.2072, 0.671], ["Sr", 0.9218, 0.3515, 0.6998], ["Sr", 0.9347, 0.1873, 0.7575], ["O", 0.4741, 0.1275, 0.895], ["Sr", 0.7318, 0.4198, 0.6202], ["Tb", 0.3354, 0.2184, 0.7977], ["Sr", 0.4397, 0.3386, 0.9302], ["Sr", 0.6205, 0.8657, 0.7543], ["Sr", 0.3307, 0.0051, 0.6335], ["O", 0.7463, 0.0874, 0.7217], ["Sr", 0.3828, 0.7024, 0.8228], ["O", 0.338, 0.6782, 0.9645], ["O", 0.1629, 0.8435, 0.5996], ["Sr", 0.5137, 0.6737, 0.6296], ["O", 0.1319, 0.3706, 0.7299], ["O", 0.4913, 0.9984, 0.9667], ["Tb", 0.5706, 0.7332, 0.9326], ["O", 0.083, 0.5799, 0.6779], ["O", 0.029, 0.8232, 0.8822], ["O", 0.5137, 0.4884, 0.6007], ["Sr", 0.5774, 0.1627, 0.6947], ["O", 0.7311, 0.6963, 0.6619], ["Sr", 0.9244, 0.68, 0.6901], ["Sr", 0.9875, 0.2823, 0.6319], ["Tb", 0.5182, 0.9745, 0.8738], ["Sr", 0.9745, 0.2316, 0.8366], ["Sr", 0.6705, 0.1469, 0.9369], ["Sr", 0.6663, 0.0235, 0.6322], ["O", 0.8394, 0.6659, 0.6008], ["O", 0.1673, 0.3426, 0.5992], ["O", 0.1027, 0.6078, 0.9113], ["Tb", 0.0888, 0.6608, 0.869], ["O", 0.1843, 0.2121, 0.9004], ["O", 0.676, 0.3469, 0.9634], ["Sr", 0.7585, 0.9015, 0.6928], ["O", 0.5322, 0.2315, 0.7689], ["O", 0.1988, 0.2143, 0.8319], ["Sr", 0.6718, 0.3388, 0.8676], ["O", 0.3806, 0.5374, 0.9141], ["Sr", 0.0116, 0.0667, 0.9356], ["O", 0.0085, 0.4932, 0.9657], ["O", 0.5344, 0.8995, 0.9132], ["Tb", 0.1898, 0.4986, 0.9372]]}, "structure_after_r2scan": {"lattice_angstrom": [[9.228, 5.328, 0.0], [-9.228, 5.328, 0.0], [0.0, 0.0, 48.467]], "sites_fractional": [["Si", 0.9992, 0.4946, 0.5666], ["Si", 0.1639, 0.8341, 0.5664], ["Si", 0.004, 0.0068, 0.5665], ["Si", 0.1691, 0.3355, 0.566], ["Si", 0.3353, 0.668, 0.567], ["Si", 0.335, 0.1633, 0.5658], ["Si", 0.5023, 0.4993, 0.5665], ["Si", 0.6735, 0.8373, 0.5669], ["Si", 0.4978, 0.9993, 0.5664], ["Si", 0.6647, 0.3312, 0.5548], ["Si", 0.8333, 0.6672, 0.567], ["Si", 0.8337, 0.1686, 0.5653], ["C", 0.1649, 0.6652, 0.5538], ["C", 0.3324, 0.9975, 0.5524], ["C", 0.171, 0.1694, 0.5528], ["C", 0.3366, 0.5017, 0.5532], ["C", 0.5033, 0.8349, 0.5537], ["C", 0.4986, 0.3328, 0.5516], ["C", 0.6678, 0.6669, 0.5535], ["C", 0.8356, 0.0031, 0.5527], ["C", 0.6652, 0.1644, 0.5515], ["C", 0.8341, 0.5, 0.5528], ["C", 0.9981, 0.8343, 0.5532], ["C", 0.001, 0.3329, 0.5524], ["Si", 0.1667, 0.6661, 0.5144], ["Si", 0.3322, 0.9985, 0.5138], ["Si", 0.167, 0.1666, 0.514], ["Si", 0.3342, 0.5009, 0.5142], ["Si", 0.5002, 0.8331, 0.5144], ["Si", 0.4982, 0.3332, 0.5124], ["Si", 0.6667, 0.6676, 0.5143], ["Si", 0.8342, 0.0005, 0.514], ["Si", 0.666, 0.1647, 0.5123], ["Si", 0.8348, 0.5014, 0.5127], ["Si", 0.9992, 0.834, 0.5142], ["Si", 0.0011, 0.3333, 0.5137], ["C", 0.1667, 0.5, 0.5006], ["C", 0.3333, 0.8333, 0.5006], ["C", 0.1667, 1.0, 0.5006], ["C", 0.3333, 0.3333, 0.5006], ["C", 0.5, 0.6667, 0.5006], ["C", 0.5, 0.1667, 0.5006], ["C", 0.6667, 0.5, 0.5006], ["C", 0.8333, 0.8333, 0.5006], ["C", 0.6667, 1.0, 0.5006], ["C", 0.8333, 0.3333, 0.5006], ["C", 0.0, 0.6667, 0.5006], ["C", 0.0, 0.1667, 0.5006], ["Si", 0.1667, 0.5, 0.4615], ["Si", 0.3333, 0.8333, 0.4615], ["Si", 0.1667, 1.0, 0.4615], ["Si", 0.3333, 0.3333, 0.4615], ["Si", 0.5, 0.6667, 0.4615], ["Si", 0.5, 0.1667, 0.4615], ["Si", 0.6667, 0.5, 0.4615], ["Si", 0.8333, 0.8333, 0.4615], ["Si", 0.6667, 1.0, 0.4615], ["Si", 0.8333, 0.3333, 0.4615], ["Si", 0.0, 0.6667, 0.4615], ["Si", 0.0, 0.1667, 0.4615], ["C", 0.1667, 0.6667, 0.4485], ["C", 0.3333, 0.0, 0.4485], ["C", 0.1667, 0.1667, 0.4485], ["C", 0.3333, 0.5, 0.4485], ["C", 0.5, 0.8333, 0.4485], ["C", 0.5, 0.3333, 0.4485], ["C", 0.6667, 0.6667, 0.4485], ["C", 0.8333, 0.0, 0.4485], ["C", 0.6667, 0.1667, 0.4485], ["C", 0.8333, 0.5, 0.4485], ["C", 0.0, 0.8333, 0.4485], ["C", 0.0, 0.3333, 0.4485], ["Si", 0.1667, 0.6667, 0.4096], ["Si", 0.3333, 0.0, 0.4096], ["Si", 0.1667, 0.1667, 0.4096], ["Si", 0.3333, 0.5, 0.4096], ["Si", 0.5, 0.8333, 0.4096], ["Si", 0.5, 0.3333, 0.4096], ["Si", 0.6667, 0.6667, 0.4096], ["Si", 0.8333, 0.0, 0.4096], ["Si", 0.6667, 0.1667, 0.4096], ["Si", 0.8333, 0.5, 0.4096], ["Si", 0.0, 0.8333, 0.4096], ["Si", 0.0, 0.3333, 0.4096], ["C", 1.0, 0.5, 0.3967], ["C", 0.1667, 0.8333, 0.3967], ["C", 0.0, 0.0, 0.3967], ["C", 0.1667, 0.3333, 0.3967], ["C", 0.3333, 0.6667, 0.3967], ["C", 0.3333, 0.1667, 0.3967], ["C", 0.5, 0.5, 0.3967], ["C", 0.6667, 0.8333, 0.3967], ["C", 0.5, 1.0, 0.3967], ["C", 0.6667, 0.3333, 0.3967], ["C", 0.8333, 0.6667, 0.3967], ["C", 0.8333, 0.1667, 0.3967], ["Si", 1.0, 0.5, 0.3576], ["Si", 0.1667, 0.8333, 0.3576], ["Si", 0.0, 0.0, 0.3576], ["Si", 0.1667, 0.3333, 0.3576], ["Si", 0.3333, 0.6667, 0.3576], ["Si", 0.3333, 0.1667, 0.3576], ["Si", 0.5, 0.5, 0.3576], ["Si", 0.6667, 0.8333, 0.3576], ["Si", 0.5, 1.0, 0.3576], ["Si", 0.6667, 0.3333, 0.3576], ["Si", 0.8333, 0.6667, 0.3576], ["Si", 0.8333, 0.1667, 0.3576], ["C", 0.1667, 0.6667, 0.3446], ["C", 0.3333, 0.0, 0.3446], ["C", 0.1667, 0.1667, 0.3446], ["C", 0.3333, 0.5, 0.3446], ["C", 0.5, 0.8333, 0.3446], ["C", 0.5, 0.3333, 0.3446], ["C", 0.6667, 0.6667, 0.3446], ["C", 0.8333, 0.0, 0.3446], ["C", 0.6667, 0.1667, 0.3446], ["C", 0.8333, 0.5, 0.3446], ["C", 0.0, 0.8333, 0.3446], ["C", 0.0, 0.3333, 0.3446], ["H", 0.1667, 0.6667, 0.3225], ["H", 0.3333, 0.0, 0.3225], ["H", 0.1667, 0.1667, 0.3225], ["H", 0.3333, 0.5, 0.3225], ["H", 0.5, 0.8333, 0.3225], ["H", 0.5, 0.3333, 0.3225], ["H", 0.6667, 0.6667, 0.3225], ["H", 0.8333, 0.0, 0.3225], ["H", 0.6667, 0.1667, 0.3225], ["H", 0.8333, 0.5, 0.3225], ["H", 0.0, 0.8333, 0.3225], ["H", 0.0, 0.3333, 0.3225], ["Si", 0.0031, 0.4982, 0.9993], ["Si", 0.1574, 0.8266, 0.9989], ["Si", 0.9989, 0.002, 0.0083], ["Si", 0.1659, 0.3318, 0.9983], ["Si", 0.332, 0.6671, 0.9981], ["Si", 0.3321, 0.1607, 0.9973], ["Si", 0.499, 0.503, 0.9983], ["Si", 0.6713, 0.8355, 0.9993], ["Si", 0.4991, 0.9985, 0.9994], ["Si", 0.6633, 0.3335, 0.9972], ["Si", 0.8288, 0.6646, 0.0084], ["Si", 0.8365, 0.1687, 0.9979], ["C", 0.1658, 0.6664, 0.0126], ["C", 0.3283, 0.9949, 0.0121], ["C", 0.1686, 0.1663, 0.0125], ["C", 0.3317, 0.4997, 0.012], ["C", 0.5016, 0.832, 0.0121], ["C", 0.4973, 0.3326, 0.0112], ["C", 0.6645, 0.6669, 0.0138], ["C", 0.8329, 0.0022, 0.0136], ["C", 0.668, 0.1687, 0.0116], ["C", 0.8332, 0.4989, 0.0121], ["C", 0.9967, 0.833, 0.0144], ["C", 0.0004, 0.3319, 0.0127], ["Si", 0.168, 0.6668, 0.0513], ["Si", 0.333, 0.9988, 0.051], ["Si", 0.1679, 0.1678, 0.0523], ["Si", 0.3324, 0.4999, 0.051], ["Si", 0.4997, 0.8326, 0.0511], ["Si", 0.499, 0.3321, 0.0506], ["Si", 0.6648, 0.6661, 0.0528], ["Si", 0.8324, 0.001, 0.0527], ["Si", 0.6669, 0.1675, 0.0508], ["Si", 0.8327, 0.4985, 0.0522], ["Si", 0.0003, 0.8334, 0.0539], ["Si", 0.0005, 0.3335, 0.0513], ["C", 0.1667, 0.5, 0.0648], ["C", 0.3333, 0.8333, 0.0648], ["C", 0.1667, 1.0, 0.0648], ["C", 0.3333, 0.3333, 0.0648], ["C", 0.5, 0.6667, 0.0648], ["C", 0.5, 0.1667, 0.0648], ["C", 0.6667, 0.5, 0.0648], ["C", 0.8333, 0.8333, 0.0648], ["C", 0.6667, 1.0, 0.0648], ["C", 0.8333, 0.3333, 0.0648], ["C", 0.0, 0.6667, 0.0648], ["C", 0.0, 0.1667, 0.0648], ["Si", 0.1667, 0.5, 0.1039], ["Si", 0.3333, 0.8333, 0.1039], ["Si", 0.1667, 1.0, 0.1039], ["Si", 0.3333, 0.3333, 0.1039], ["Si", 0.5, 0.6667, 0.1039], ["Si", 0.5, 0.1667, 0.1039], ["Si", 0.6667, 0.5, 0.1039], ["Si", 0.8333, 0.8333, 0.1039], ["Si", 0.6667, 1.0, 0.1039], ["Si", 0.8333, 0.3333, 0.1039], ["Si", 0.0, 0.6667, 0.1039], ["Si", 0.0, 0.1667, 0.1039], ["C", 0.1667, 0.6667, 0.1169], ["C", 0.3333, 0.0, 0.1169], ["C", 0.1667, 0.1667, 0.1169], ["C", 0.3333, 0.5, 0.1169], ["C", 0.5, 0.8333, 0.1169], ["C", 0.5, 0.3333, 0.1169], ["C", 0.6667, 0.6667, 0.1169], ["C", 0.8333, 0.0, 0.1169], ["C", 0.6667, 0.1667, 0.1169], ["C", 0.8333, 0.5, 0.1169], ["C", 0.0, 0.8333, 0.1169], ["C", 0.0, 0.3333, 0.1169], ["Si", 0.1667, 0.6667, 0.1559], ["Si", 0.3333, 0.0, 0.1559], ["Si", 0.1667, 0.1667, 0.1559], ["Si", 0.3333, 0.5, 0.1559], ["Si", 0.5, 0.8333, 0.1559], ["Si", 0.5, 0.3333, 0.1559], ["Si", 0.6667, 0.6667, 0.1559], ["Si", 0.8333, 0.0, 0.1559], ["Si", 0.6667, 0.1667, 0.1559], ["Si", 0.8333, 0.5, 0.1559], ["Si", 0.0, 0.8333, 0.1559], ["Si", 0.0, 0.3333, 0.1559], ["C", 1.0, 0.5, 0.1687], ["C", 0.1667, 0.8333, 0.1687], ["C", 0.0, 0.0, 0.1687], ["C", 0.1667, 0.3333, 0.1687], ["C", 0.3333, 0.6667, 0.1687], ["C", 0.3333, 0.1667, 0.1687], ["C", 0.5, 0.5, 0.1687], ["C", 0.6667, 0.8333, 0.1687], ["C", 0.5, 1.0, 0.1687], ["C", 0.6667, 0.3333, 0.1687], ["C", 0.8333, 0.6667, 0.1687], ["C", 0.8333, 0.1667, 0.1687], ["Si", 1.0, 0.5, 0.2078], ["Si", 0.1667, 0.8333, 0.2078], ["Si", 0.0, 0.0, 0.2078], ["Si", 0.1667, 0.3333, 0.2078], ["Si", 0.3333, 0.6667, 0.2078], ["Si", 0.3333, 0.1667, 0.2078], ["Si", 0.5, 0.5, 0.2078], ["Si", 0.6667, 0.8333, 0.2078], ["Si", 0.5, 1.0, 0.2078], ["Si", 0.6667, 0.3333, 0.2078], ["Si", 0.8333, 0.6667, 0.2078], ["Si", 0.8333, 0.1667, 0.2078], ["C", 0.1667, 0.6667, 0.2208], ["C", 0.3333, 0.0, 0.2208], ["C", 0.1667, 0.1667, 0.2208], ["C", 0.3333, 0.5, 0.2208], ["C", 0.5, 0.8333, 0.2208], ["C", 0.5, 0.3333, 0.2208], ["C", 0.6667, 0.6667, 0.2208], ["C", 0.8333, 0.0, 0.2208], ["C", 0.6667, 0.1667, 0.2208], ["C", 0.8333, 0.5, 0.2208], ["C", 0.0, 0.8333, 0.2208], ["C", 0.0, 0.3333, 0.2208], ["H", 0.1667, 0.6667, 0.2429], ["H", 0.3333, 0.0, 0.2429], ["H", 0.1667, 0.1667, 0.2429], ["H", 0.3333, 0.5, 0.2429], ["H", 0.5, 0.8333, 0.2429], ["H", 0.5, 0.3333, 0.2429], ["H", 0.6667, 0.6667, 0.2429], ["H", 0.8333, 0.0, 0.2429], ["H", 0.6667, 0.1667, 0.2429], ["H", 0.8333, 0.5, 0.2429], ["H", 0.0, 0.8333, 0.2429], ["H", 0.0, 0.3333, 0.2429], ["Sr", 0.1722, 0.0425, 0.8702], ["O", 0.1071, 0.8093, 0.9669], ["Sr", 0.8877, 0.5934, 0.9377], ["O", 0.5461, 0.6192, 0.8503], ["O", 0.9755, 0.4772, 0.6002], ["O", 0.5113, 0.2653, 0.8258], ["Sr", 0.5315, 0.4665, 0.6865], ["O", 0.8432, 0.563, 0.8457], ["O", 0.8534, 0.2578, 0.7988], ["O", 0.5309, 0.5675, 0.7306], ["O", 0.442, 0.851, 0.662], ["O", 0.337, 0.6711, 0.6004], ["O", 0.167, 0.9757, 0.7779], ["O", 0.7341, 0.8336, 0.9088], ["O", 0.5071, 0.9178, 0.7943], ["Sr", 0.3154, 0.3078, 0.6294], ["Tb", 0.3079, 0.5147, 0.7528], ["O", 0.6771, 0.1311, 0.8525], ["O", 0.826, 0.917, 0.7744], ["O", 0.3571, 0.1711, 0.5988], ["Sr", 0.1337, 0.0516, 0.6877], ["O", 0.3216, 0.148, 0.9641], ["O", 0.3498, 0.5038, 0.6647], ["O", 0.8454, 0.1568, 0.9648], ["O", 0.7546, 0.2472, 0.6567], ["Tb", 0.948, 0.8256, 0.7631], ["O", 0.2243, 0.6173, 0.7829], ["Sr", 0.302, 0.9384, 0.9363], ["O", 0.2738, 0.8238, 0.8553], ["O", 0.9327, 0.0424, 0.6597], ["Sr", 0.308, 0.8652, 0.7652], ["O", 0.3661, 0.7294, 0.7299], ["Tb", 0.3088, 0.6579, 0.6872], ["O", 0.4164, 0.4214, 0.7809], ["O", 0.702, 0.8441, 0.9668], ["O", 0.678, 0.5024, 0.9048], ["Sr", 0.2884, 0.4214, 0.8686], ["Tb", 0.7491, 0.6921, 0.8799], ["Tb", 0.9143, 0.8467, 0.6289], ["O", 0.8119, 0.5863, 0.7747], ["O", 0.5073, 0.0154, 0.5995], ["Tb", 0.6197, 0.148, 0.8057], ["O", 0.0106, 0.0219, 0.5997], ["O", 0.1166, 0.4912, 0.8453], ["O", 0.6931, 0.8438, 0.6006], ["O", 0.9572, 0.8583, 0.7183], ["O", 0.5188, 0.535, 0.9659], ["O", 0.707, 0.4042, 0.7116], ["Sr", 0.6356, 0.5368, 0.8149], ["O", 0.082, 0.8525, 0.657], ["O", 0.8153, 0.1775, 0.5982], ["Sr", 0.9799, 0.5131, 0.8031], ["O", 0.1643, 0.3188, 0.9652], ["Tb", 0.6162, 0.4301, 0.7513], ["Sr", 0.147, 0.6581, 0.6282], ["O", 0.3872, 0.1934, 0.6705], ["Sr", 0.9189, 0.3314, 0.7015], ["Sr", 0.9309, 0.165, 0.7618], ["O", 0.4272, 0.1277, 0.8949], ["Sr", 0.7295, 0.3834, 0.6168], ["Tb", 0.3208, 0.2004, 0.7983], ["Sr", 0.4472, 0.3544, 0.9325], ["Sr", 0.6055, 0.8549, 0.7541], ["Sr", 0.3315, 0.9974, 0.6328], ["O", 0.7454, 0.0732, 0.7227], ["Sr", 0.3647, 0.6955, 0.8247], ["O", 0.3262, 0.6676, 0.9643], ["O", 0.1571, 0.8386, 0.5997], ["Sr", 0.5141, 0.6632, 0.629], ["O", 0.1158, 0.3518, 0.7326], ["O", 0.497, 0.998, 0.9665], ["Tb", 0.5327, 0.7349, 0.9339], ["O", 0.0783, 0.5579, 0.6773], ["O", 0.9948, 0.8, 0.8899], ["O", 0.5072, 0.4813, 0.6], ["Sr", 0.5741, 0.1478, 0.6939], ["O", 0.7299, 0.6911, 0.6619], ["Sr", 0.9178, 0.6571, 0.6886], ["Sr", 0.987, 0.2696, 0.6321], ["Tb", 0.4774, 0.9741, 0.8747], ["Sr", 0.9569, 0.2184, 0.8458], ["Sr", 0.6688, 0.1572, 0.9366], ["Sr", 0.6637, 0.0087, 0.6318], ["O", 0.8322, 0.6514, 0.6006], ["O", 0.1677, 0.3417, 0.5993], ["O", 0.0322, 0.532, 0.9083], ["Tb", 0.0559, 0.6417, 0.8698], ["O", 0.0832, 0.1881, 0.8929], ["O", 0.6719, 0.3482, 0.9638], ["Sr", 0.768, 0.89, 0.6942], ["O", 0.5164, 0.2058, 0.7692], ["O", 0.1803, 0.1998, 0.8321], ["Sr", 0.6483, 0.3347, 0.8681], ["O", 0.3617, 0.5269, 0.914], ["Sr", 0.9372, 0.0306, 0.9314], ["O", 0.0021, 0.4934, 0.9663], ["O", 0.4916, 0.8996, 0.9141], ["Tb", 0.1633, 0.4807, 0.937]]}, "definitions": "The barrier for holes is the channel's valence edge less the insulator's, and that for electrons is the insulator's conduction edge less the channel's. By our own rule, the glass's valence edge passes over one filled level for every 20 anions, which in oxides usually puts it 0.2 to 0.7 eV under the highest, and with nitrogen can put it further. Its conduction edge passes over up to as many empty levels that are spread over fewer than ten atoms.", "run_times": ["r²SCAN and HSE06 on the channel's crystal in our DFT code (8 atoms): 8 s on 16 vCPUs (Intel Xeon).", "melt, quench and vibrations of the glass with PET-MAD, 6 runs (99 atoms): 1,376 to 3,976 s each on 4 vCPUs (AMD EPYC).", "r²SCAN relaxation of the glass in our DFT code, 6 runs (99 atoms): 229 to 599 s each on 16 vCPUs (Intel Xeon).", "levels of the glass in our DFT code, once with HSE06 and twice with dielectric-dependent PBE0, 6 runs (99 atoms): 344 to 666 s each on 16 vCPUs (Intel Xeon).", "melt and quench of the insulator on the channel with PET-MAD, 10 runs (266 atoms): 1,150 to 1,817 s each on 16 vCPUs (AMD EPYC).", "r²SCAN relaxation of the stack in our DFT code, 10 runs (362 atoms): 271 to 878 s each on 16 vCPUs (Intel Xeon)."]}